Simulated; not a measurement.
{"formula": "CaAgF6", "space_group": "P-1", "property": "electronic permittivity and Born charges", "method": {"name": "HSE06 perturbation theory, with the ions held, on the structure from r²SCAN, in its magnetic order", "program": "dft", "known_error": "In our tests of HSE06 on 15 magnetic insulators, beside four in which it gave no value or didn't finish, the electronic permittivity was typically 6% from the measured one, and no crystal's mean error was much over 10%, except in two compounds of Eu, whose values were 20 and 51% too high, but no tested crystal had a moment on a 4d or 5d metal."}, "notes": ["The indices and the reflectance, at normal incidence, hold well below the gap and above the vibrations, and the polarisability is by Clausius and Mossotti's relation. A single permittivity is a mean over directions, and the single index and the reflectance follow from the mean electronic permittivity. The principal indices are listed lowest first, and the birefringence is their spread.", "Tensors have x along a and y in the plane of a and b, and a Born tensor is that of the atom at its site's listed position, with a row for each direction of the field. An element's sites are numbered in the structure's order.", "The structure's stability wasn't tested in HSE06.", "The remaining notes are on the crystal's structure and ground state.", "r²SCAN can choose the wrong magnetic order, or give one to a crystal that really has none."], "caution": "Some of these results are doubtful; see the notes after them.", "structure": {"cell": {"a": 4.275, "b": 5.559, "c": 5.258, "alpha": 97.32, "beta": 101.73, "gamma": 111.82}, "sites": [["Ag", "1a", 0, 0, 0], ["Ca", "1g", 0, 0.5, 0.5], ["F", "2i", 0.2595, 0.9462, 0.7589], ["F", "2i", 0.0771, 0.7378, 0.1805], ["F", "2i", 0.38, 0.3412, 0.2926]], "relaxed_in": "r²SCAN", "starting_structure": "a calculated one from the Alexandria database"}, "values": {"electronic_permittivity": 3.99, "refractive_index": 2.0, "principal_refractive_indices": [1.659, 1.671, 2.537], "birefringence": 0.878, "reflectance_below_the_gap": 0.111, "electronic_polarisability_Å3_per_formula_unit": 13.2, "electronic_permittivity_tensor": [[2.9, 0.44, 0.5], [0.44, 4.4, 1.76], [0.5, 1.76, 4.69]], "born_charges_e": [{"site": "Ag", "mean": 2.81, "tensor": [[2.7, -0.03, -0.15], [-0.08, 3.11, -0.04], [-0.06, 0.26, 2.63]]}, {"site": "Ca", "mean": 3.12, "tensor": [[2.44, -0.42, 0.16], [0.28, 3.25, 0.43], [0.16, 0.56, 3.67]]}, {"site": "F1", "mean": -0.68, "tensor": [[-0.97, 0.19, 0.6], [0.05, -0.31, -0.04], [0.46, -0.13, -0.76]]}, {"site": "F2", "mean": -0.92, "tensor": [[-0.48, 0.28, -0.19], [0.24, -1.49, 0.87], [-0.08, 0.65, -0.79]]}, {"site": "F3", "mean": -1.37, "tensor": [[-1.12, -0.25, -0.41], [-0.39, -1.38, -1.03], [-0.43, -0.93, -1.6]]}]}, "ground_state": {"method": "r²SCAN", "program": "dft", "energy_above_hull_meV_per_atom": 37, "magnetic_order": "antiferromagnetic"}, "notes_on_the_results": {"notes": ["Where the gap without exact exchange is narrow or closed, as it is here, HSE06's electronic permittivity can be far off.", "The remaining notes are on the crystal's structure and ground state.", "The crystal's relaxation moved far from the starting structure.", "Without a U, the gap in r²SCAN of a compound with moments on an open d shell can be several times too narrow."]}, "run_times": {"this_property": ["HSE06 single point (16 atoms, 36 k-points, spin-polarised): 20 s on 16 vCPUs (AMD EPYC).", "HSE06 DFPT permittivity and Born charges with their ground state (16 atoms, 36 k-points, further k-points of its own for the field's response, spin-polarised): 4.5 min on 32 vCPUs (Intel Xeon).", "Together these used 2.5 vCPU-hours."]}}